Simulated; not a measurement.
{"formula": "ScHfSb", "space_group": "P4/nmm", "property": "surface energy and work function", "of": {"face": "(1 0 1)", "termination": "Sb, with Hf at 1.03 Å beneath it as cut"}, "method": {"name": "r²SCAN on a slab", "program": "dft", "known_error": "In our r²SCAN tests, work functions were 0.2 eV too low on average and up to 0.7 (37 faces of 16 crystals), and five elements' mean surface energies within 21% of measurement; compounds' are untested."}, "notes": ["The surface stress is rough: in our test on one face of a metal, it went from 0.8 to 1.9 N/m with the mesh and the thickness.", "The cut isn't flat, but goes round some atoms.", "The cut breaks 16.2 Sc–Sb (2.95 to 3.01 Å), 5.4 Hf–Hf (2.97 Å), 5.4 Hf–Sb (3.02 Å) and 5.4 Sc–Hf (3.38 Å) bonds per nm², for the two new faces together.", "The slab is bare and stoichiometric. A learned potential (PET-OMat) chose its cut and starting positions, from which r²SCAN relaxed it. A reconstruction may have been missed, and no other thickness was tried.", "The values leave out spin–orbit coupling."], "values": {"surface_energy_J_per_m2": 1.58, "work_function_eV": 4.23, "tensile_surface_stress_averaged_over_directions_N_per_m": 1.8, "outer_atoms_move_out_from_slab_middle_A": {"Sb": -0.01}}, "structure": {"origin_choice": 2, "cell": {"a": 4.199, "c": 7.769}, "sites": [["Sc", "2c", 0.25, 0.25, 0.3412], ["Hf", "2a", 0.75, 0.25, 0], ["Sb", "2c", 0.25, 0.25, 0.7203]], "relaxed_in": "r²SCAN", "starting_structure": "a calculated one from the Alexandria database", "slab": {"atoms": 24, "thickness_A": 14.8, "surface_cell": {"a": 4.2, "b": 8.83, "gamma": 90.0}}}, "ground_state": {"method": "r²SCAN", "program": "dft", "energy_above_hull_meV_per_atom": 18, "magnetic_order": "none"}, "run_times": {"this_property": ["The learned potential PET-OMat, first guess at the structure, which DFT may not use (6 atoms): 12 s on 4 vCPUs (Intel Xeon).", "The learned potential PET-OMat, screening and relaxations of candidate slabs, 3 runs (at most 112 atoms): from 31 s (1 face) to 1.8 min (13 faces) on 16 vCPUs (AMD EPYC), summing to 2.9 min.", "r²SCAN relaxation in a fixed cell (12 atoms, 81 k-points, cell with vacuum, 5 steps): 51 s on 4 vCPUs (Intel Xeon Platinum 8488C).", "r²SCAN relaxation in a fixed cell, 2 runs (24 atoms, 45 k-points, cell with vacuum, 5 steps): 21 to 59 s each on 16 vCPUs.", "r²SCAN single point, 4 runs: from 22 s (12 atoms, 169 k-points, cell with vacuum) to 64 s (6 atoms, 1,638 k-points) on 4 vCPUs, summing to 3.0 min.", "r²SCAN single point, 2 runs (24 atoms, 91 k-points, cell with vacuum): 39 to 85 s each on 16 vCPUs (Intel Xeon).", "Together these used 1.9 vCPU-hours.", "These runs were for 3 cuts of its faces together."]}}